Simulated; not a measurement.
{"formula": "K2NaInCl4", "space_group": "P2/m", "property": "refractive index and optical absorption", "method": {"name": "r²SCAN+rVV10 by independent particles, moved to HSE06's gap, without excitons, local fields, phonons or spin–orbit coupling", "program": "dft", "known_error": "In our tests on 54 crystals with direct gaps over 1.2 eV, it missed the refractive index measured below the gap by 3% on average, while Abbe numbers were about a quarter too high, and absorption near the edge was often only half the measured."}, "notes": ["The onsets share the error of HSE06's gap. In our tests on 31 oxides and halides of Zn, Cd, Ga, In, Ge, Sn or Sb, HSE06's gap was nearly always narrower than the measured one, by 0.55 eV on average.", "Coordinates of k are in the reciprocal axes of the conventional cell.", "The remaining notes are on the crystal's structure and ground state.", "The gap of a halide in r²SCAN+rVV10 is typically 25 to 35% too narrow, by our tests."], "structure": {"cell": {"a": 7.388, "b": 4.309, "c": 7.63, "beta": 109.12}, "sites": [["K", "1a", 0, 0, 0], ["K", "1f", 0, 0.5, 0.5], ["Na", "1e", 0.5, 0.5, 0], ["In", "1g", 0.5, 0, 0.5], ["Cl", "2m", 0.2661, 0, 0.771], ["Cl", "2n", 0.257, 0.5, 0.231]], "relaxed_in": "r²SCAN+rVV10", "starting_structure": "a calculated one from the Alexandria database"}, "values": {"refractive_index_at_long_wavelengths": 1.75, "electronic_permittivity": 3.05, "refractive_index_at_589_nm": 1.8, "birefringence_at_long_wavelengths": 0.009, "birefringence_at_589_nm": 0.005, "abbe_number": 21, "onset_of_direct_absorption_at_1_per_μm_eV": 4.1, "onset_above_band_gap_eV": 0.21, "onset_of_direct_absorption_at_10_per_μm_eV": 4.42, "direct_absorption_at_589_nm_per_μm": 0, "efficiency_of_an_ideal_solar_cell_0.5_μm_thick_by_direct_absorption_percent": 0.0}, "ground_state": {"method": "r²SCAN+rVV10", "program": "dft", "energy_above_hull_meV_per_atom": 68, "magnetic_order": "none"}, "notes_on_the_results": {"notes": ["Every transition is moved up by 0.60 eV, which makes the least direct gap 4.07 eV, as in HSE06. The band gap in HSE06 is 3.89 eV, and without phonons nothing is absorbed between the two.", "The transition across r²SCAN+rVV10's least direct gap, at the zone-boundary point k = (0.5, 0, 0), is allowed: its Kane energy 2|p|²/m is 1.25 eV, as a mean over polarisations.", "Some polarisation reaches 1 per μm at 4.07 eV, and at 4.39 eV all of them do, a spread of 0.33 eV. The first polarisation lies perpendicular to the bc plane and the last along b, 90° apart.", "Up to 11 eV, the mean ε₂, smoothed by 0.1 eV, has 6 peaks, of which the lowest in energy and the most prominent are 2.8 at 4.6 eV, 3.4 at 6.9 eV, 3.1 at 8.9 eV and 2.8 at 9.8 eV."]}, "run_times": {"this_property": ["HSE06 single point with band energies (8 atoms, 45 k-points, bands at 9 k-points): 20 s on 16 vCPUs (Intel Xeon).", "r²SCAN+rVV10 single point with independent-particle optics (8 atoms, 80 k-points, 76 bands, k·p interpolation between the k-points): 48 s on 4 vCPUs (Intel Xeon).", "r²SCAN+rVV10 single point with independent-particle optics (8 atoms, 80 k-points, 1 k-point for the optics, 18 empty bands): 24 s on 4 vCPUs (Intel Xeon).", "Together these used 10 vCPU-minutes."]}}